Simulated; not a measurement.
{"formula": "CaSnSiS4", "space_group": "P2_1/m", "property": "dielectric response", "method": {"name": "r²SCAN perturbation theory for the field, and r²SCAN+rVV10 finite displacements for the vibrations, at 0 K", "program": "dft", "known_error": "In our tests against measurements, in r²SCAN, electronic permittivities of main-group and closed-shell compounds were typically 4% too high (65 crystals)."}, "notes": ["The indices and the reflectance, at normal incidence, hold well below the gap and above the vibrations, and the polarisability is by Clausius and Mossotti's relation. A single permittivity is a mean over directions, and the single index and the reflectance follow from the mean electronic permittivity. The principal indices are listed lowest first, and the birefringence is their spread.", "Tensors have x along a and y in the plane of a and b, and a Born tensor is that of the atom at its site's listed position, with a row for each direction of the field. An element's sites are numbered in the structure's order.", "The listed frequencies are harmonic, at Γ and transverse, with each degenerate set given once, and a negative one is imaginary. Stability away from Γ wasn't calculated.", "The values leave out spin–orbit coupling.", "The remaining notes are on the crystal's structure and ground state.", "The gap in r²SCAN+rVV10 is typically 20 to 30% too narrow, by our tests."], "caution": "Some of these results are doubtful; see the notes after them.", "structure": {"cell": {"a": 6.584, "b": 6.489, "c": 7.875, "beta": 107.93}, "sites": [["Ca", "2e", 0.2401, 0.25, 0.068], ["Sn", "2e", 0.2404, 0.25, 0.5967], ["Si", "2e", 0.7642, 0.25, 0.1938], ["S", "2e", 0.5883, 0.25, 0.3727], ["S", "2e", 0.589, 0.25, 0.9178], ["S", "4f", 0.0176, 0.0027, 0.7567]], "relaxed_in": "r²SCAN+rVV10", "starting_structure": "a calculated one from the Alexandria database"}, "values": {"static_permittivity": null, "electronic_permittivity": 6.42, "ionic_permittivity": null, "refractive_index": 2.53, "principal_refractive_indices": [2.34, 2.607, 2.645], "birefringence": 0.305, "reflectance_below_the_gap": 0.188, "electronic_polarisability_Å3_per_formula_unit": 24.6, "static_permittivity_tensor": null, "electronic_permittivity_tensor": [[5.69, 0, 0.53], [0, 6.8, 0], [0.53, 0, 6.78]], "born_charges_e": [{"site": "Ca", "mean": 2.6, "tensor": [[2.81, 0, -0.3], [0, 2.41, 0], [-0.14, 0, 2.57]]}, {"site": "Sn", "mean": 3.87, "tensor": [[2.9, 0, 0.54], [0, 4.45, 0], [0.23, 0, 4.27]]}, {"site": "Si", "mean": 2.75, "tensor": [[2.1, 0, 0.49], [0, 2.6, 0], [0.51, 0, 3.57]]}, {"site": "S1", "mean": -2.14, "tensor": [[-2.17, 0, 0.22], [0, -2.21, 0], [0.44, 0, -2.02]]}, {"site": "S2", "mean": -2.36, "tensor": [[-1.74, 0, -1.1], [0, -1.56, 0], [-0.85, 0, -3.78]]}, {"site": "S3", "mean": -2.36, "tensor": [[-1.95, -0.29, 0.07], [-0.67, -2.84, 0.32], [-0.09, 0.02, -2.3]]}], "infrared_active_frequencies_cm-1": [-72, -62, 64, 110, 112, 138, 154, 180, 184, 205, 211, 233, 278, 301, 404, 494, 519, 569], "permittivity_that_each_adds": null, "other_optical_frequencies_cm-1": [-50, 46, 56, 61, 90, 115, 122, 129, 137, 162, 183, 190, 200, 224, 242, 274, 291, 402, 497, 514, 566], "highest_polar_longitudinal_frequency_cm-1": 591}, "ground_state": {"method": "r²SCAN+rVV10", "program": "dft", "energy_above_hull_meV_per_atom": 55, "magnetic_order": "none"}, "notes_on_the_results": {"notes": ["Light that passes straight through the layers has indices of 2.378 and 2.607, which differ by 0.230.", "The static permittivity is too unsure to count as a result. A vibration at Γ is imaginary, at 72i cm⁻¹, so in r²SCAN+rVV10 the crystal would distort, unless zero-point motion or heat holds it. The ions' response holds only at a minimum. Moving the atoms along the vibration at 72i cm⁻¹ would lower the space group to P2_1. From the electrons and the real vibrations alone, the static permittivity would be 12.1 along b, and from 12.0 to 36.9 in the plane of a and c, with a mean of 20.3. That leaves out a polar vibration that came out imaginary or at zero, so a real crystal's value may be far higher for a field along that vibration's dipole.", "The lowest optical vibration's kinetic energy is 64% S and 28% Sn, and the highest one's 65% Si and 35% S.", "By site, the lowest vibration's kinetic energy is 40% S2, 28% Sn and 20% S1.", "The structure's symmetry forbids piezoelectricity."]}, "run_times": {"this_property": ["r²SCAN+rVV10 finite-difference Γ-point phonons with their ground state (14 atoms, 60 k-points): 2.1 min on 16 vCPUs (Intel Xeon).", "r²SCAN DFPT permittivity and Born charges with their ground state (14 atoms, 60 k-points, further k-points of its own for the field's response): 25 s on 16 vCPUs (Intel Xeon).", "Together these used 41 vCPU-minutes."]}}